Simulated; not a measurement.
{"what": "the N 1s, Al 2p and O 1s XPS lines at a defect", "defect": "a vacancy of O", "passivant": "N", "place": "1.4 Å into the amorphous Al₂O₃ from interface 2, amorphous InGaZnO₄ over amorphous Al₂O₃", "stack": "amorphous Al₂O₃ on amorphous InGaZnO₄", "model": "The clean cell has 270 atoms and is 11.0 × 11.0 Å in the plane. It repeats 14 Å of amorphous InGaZnO₄ and 11 Å of amorphous Al₂O₃, with no vacuum. The periodic stack has 14 Å of amorphous InGaZnO₄ and 11 Å of amorphous Al₂O₃, with two abrupt interfaces and no hydrogen. Both glasses were melted and quenched together, with walls to keep their cations from mixing, on the learned potential NEP89, and then annealed on the learned potential PET-MAD, while a restraint kept the layers from polarising along the normal. This one was chosen from 8 that r²SCAN relaxed, by their energies, gaps, built-in fields and odd coordinations. r²SCAN aged it by keeping whichever of 630 local disturbances lowered it, and relaxed its atoms and its period at a fixed area. The disorder of so small a cell leaves a built-in field of about 0.4 V/nm in the amorphous InGaZnO₄, in r²SCAN. It is one model of many possible local structures.", "method": "XPS binding energies by ΔSCF in VASP 6.6.1, with plane waves to 420 eV and PAW potentials, in the screened hybrid HSE06, the meta-GGA r²SCAN and the GGA PBEsol, each self-consistent. A binding energy is the total energy with one core electron taken from one atom, less the ground state's, with the atoms held. The valence electrons relax about the hole. The hole is spherical and has no spin, and the other core electrons are frozen, so there are no multiplets, spin–orbit splittings, satellites or widths. The structures were relaxed beforehand in our DFT code's HSE06. The runs have the one k-point (¼, ¼, ¼). The electron leaves the cell, and the hole's periodic images are removed by this study's own solution of Komsa and Pasquarello's model, with the layers' calculated optical permittivities. That leaves a lone hole at its nearest interface, with the thick layer on each side going on for ever, and with any layer of under 8.5 Å between them as it is. No layer has free carriers. The defect has the lowest form that a search found near its site, from starts that were built by rule or proposed by learned potentials. It's named as it was built, and its bonds show what it became. Only a few of the added and near atoms have a hole. Most near ones were picked for a bond to an added atom or for the largest change of their potential in our DFT code, so they aren't typical. Each charge has the spin that a search for lower electronic states found in our DFT code, and keeps it with the hole. Of the charges that stayed at the defect, those given are up to three that HSE06 has lowest as the Fermi level crosses the upper half of the gap of amorphous InGaZnO₄, with the one at its top, and the neutral one of a bare O vacancy. None under −4 was tried, and those over +4 only for some impurities and added protons. The defect's own images are removed by that model too, with static permittivities, and its cell is lined up with the clean stack at the far atoms. The PAW files are Al_GW, Ga_d, In_d, N, O and Zn. VASP's warning from BRMIX comes once, as a charged cell's run starts from neutral atoms' densities, and is harmless there. Where mixing didn't settle, a run went on by direct minimisation, and any error from FEXCP is that first try's.", "known_errors": "Against measurements, this study's HSE06 values (r²SCAN's at metals) were off on average by 0.32 eV (28.4%) in 55 shifts of atoms at interfaces or defects (with the right sign in 50 of the 51 of 0.3 eV or more), 0.33 eV (12.1%) in 16 shifts between layers (with the right sign in 16 of the 16 of 0.3 eV or more) and 0.42 eV (42% of a typical shift of 1 eV) in 38 lines counted from another element's or from a metal's Fermi level. Our marks are 25% with nine right signs in ten for each of the first two groups, and 0.5 eV for the third. By those, the first misses. Without GeO₂'s values, whose miss led us to change Ge's PAW file, the first group was 0.29 eV (26.6%) off, and the first misses. 49 more measured values have no calculated one. A measured peak's assignment to a bonding is itself often inferred, and some were measured on another shell, as Ga's and Ge's 3d. Of the shifts in the first two groups, O's 12 were 0.50 eV (32.1%) off. As a test of the frozen core, HSE06's shifts between gas molecules were set against all-electron ΔSCF in PySCF: N 1s was, on average over 5 shifts, 0.07 eV (2%) off; Al 2p was, on average over 2 shifts, 0.15 eV (12%) off; O 1s was, on average over 15 shifts, 0.02 eV (1%) off. In r²SCAN, a cell of twice the area moved six shifts in three clean stacks by up to 0.04 eV (4% of a shift of 1 eV), and a 4 × 4 mesh of k-points by up to 0.01. A shift between two layers includes this model's interface dipole. Its error can only be judged from the band offsets, which have the functional's own error too. In our DFT code's HSE06 its barrier for holes from amorphous InGaZnO₄ into amorphous Al₂O₃, as a mean over its interfaces, is 1.21 eV (127%) under one laboratory's measurement, and has the opposite sign, so which side's band edge is the higher is probably wrong here. Over this study's defects the size checks average 0.02, 0.03 and 0.07 eV at charges 0, ±1 and ±2 (about 9, 3 and 6% of the initial-state changes), though far-reaching forms have none. At ±3 and ±4, where few have one, the correction for the defect's images averages 0.4 eV (25%). No higher charge has one, so those are the least sure. ", "notes": ["With the defect in charge +4, the passivant has left the vacancy's neighbours, and bonds only to O135 and O73; N271 lies 1.5 Å from the site of O194, on which it was put; 33 bonds beyond the defect's own atoms have formed or broken, so the changes include a rearrangement of the stack; the far atoms' levels scatter by up to 0.16 eV about the model of its charge (16% of a shift of 1 eV), so the correction and line-up that all its values share are less sure.", "An unpaired electron splits the lines of the atoms that it lies on, and the values are of the mean.", "No value is given where it wasn't run, as r²SCAN's hole had drawn electrons into an empty level. That is so in HSE06 for N271 in charge +4 and N271 in charge 0.", "No value is given where the hole pulls an empty level under the filled ones, and draws electrons into it, which sudden photoemission need not do. That is so in r²SCAN and PBEsol for N271 in charge +4, O73 in charge +4, N271 in charge 0, Al160 in charge 0 and O73 in charge 0."], "conventions": "A shift is positive where the binding energy is higher, and counts from a layer's mean line in the clean stack: Al 2p and O 1s from that of the amorphous Al₂O₃ and O 1s from that of the amorphous InGaZnO₄. A mean line is that of the layer's regular inner atoms, with their mean initial state and the mean screening of up to three of them. A shift's initial-state part is that of the core's Kohn–Sham level in the ground state, and its final-state part is the rest, which comes from how the hole is screened. Where both layers have an element, each atom's shift counts from the layer in which it lies. No shift between the two layers is given, since this model's interface dipole is probably far from a real stack's. Each binding energy is calculated as a difference from the same line in a gas, and put on an absolute scale by the measured N 1s at 405.56 eV in NH₃ (as given in Huang, J. Chem. Theory Comput., 20, 7990, 2024), Al 2p at 79.33 eV in Al(C₅H₇O₂)₃ (as given in Schaaf, Lawrence Berkeley Laboratory preprint LBL-4176, 1975, on an old scale that is probably about 0.2 eV low) and O 1s at 539.9 eV in H₂O (as given in Huang, J. Chem. Theory Comput., 20, 7990, 2024). A shift uses no measured value. The valence edge of amorphous InGaZnO₄ is its bulk's, at the layer's middle in the clean stack, in each functional's own bands, and a crystal's includes spin–orbit coupling. Its distance from this cell's last filled level is our DFT code's, with r²SCAN's for PBEsol. A measurement from the Fermi level is higher by that level's height over the edge. An IAO charge is an atom's charge in our DFT code's intrinsic atomic orbitals, in HSE06, without the hole. Atoms keep their numbers in the clean stack. A depth counts from the plane that divides two layers, which an interface's own atoms can lie on either side of. Interface 1 is amorphous InGaZnO₄ under amorphous Al₂O₃. Interface 2 is amorphous InGaZnO₄ over amorphous Al₂O₃. Added atoms follow the last. A change is an atom's binding energy with the defect, less its own in the clean stack. Places in Å count from the defect's centre, with z across the layers. In the model of the images the defect is three Gaussian charges of either sign, at that centre and 4 Å above and below it, which add up to its own and are fitted to the far atoms' levels.", "mean_lines_of_the_clean_stack": [{"line": "O 1s", "layer": "amorphous InGaZnO₄", "inner_atoms": 45, "of_which_a_hole_counts_in_the_mean": 3, "shift_eV": "the zero", "O 1s binding energy from the valence edge of amorphous InGaZnO₄, eV": {"HSE06": 527.74, "r²SCAN": 528.57, "PBEsol": 528.93}, "standard_deviation_of_their_initial_state_shifts_in_PBEsol_eV": 0.34, "slope_of_the_layer's_initial_state_shifts_along_z_in_PBEsol_eV_per_nm": -0.08, "part of the line that is screening by the other layers, in the continuum model, eV": 0.02}, {"line": "Al 2p", "layer": "amorphous Al₂O₃", "inner_atoms": 25, "of_which_a_hole_counts_in_the_mean": 3, "shift_eV": "the zero", "Al 2p binding energy on a scale that puts the mean O 1s line of the amorphous Al₂O₃ at 531 eV, eV": {"HSE06": 74.56, "r²SCAN": 74.51, "PBEsol": 74.42}, "standard_deviation_of_their_initial_state_shifts_in_PBEsol_eV": 0.38, "slope_of_the_layer's_initial_state_shifts_along_z_in_PBEsol_eV_per_nm": 0.22, "part of the line that is screening by the other layers, in the continuum model, eV": -0.04}, {"line": "O 1s", "layer": "amorphous Al₂O₃", "inner_atoms": 40, "of_which_a_hole_counts_in_the_mean": 3, "shift_eV": "the zero", "standard_deviation_of_their_initial_state_shifts_in_PBEsol_eV": 0.42, "slope_of_the_layer's_initial_state_shifts_along_z_in_PBEsol_eV_per_nm": 0.22, "part of the line that is screening by the other layers, in the continuum model, eV": -0.05}], "the_same_atoms_in_the_clean_stack": [{"atom": "Al160", "place": "1.9 Å into the amorphous Al₂O₃ from interface 2", "bonds_angstrom": {"O73": 1.697, "O244": 1.778, "O194": 1.79, "O89": 1.807}, "iao_charge": 1.34, "Al 2p shift, eV": {"HSE06": -0.12, "r²SCAN": -0.15, "PBEsol": -0.11}, "parts_of_PBEsol's_shift_eV": {"initial_state": -0.1, "final_state": -0.01}}, {"atom": "O73", "place": "2.0 Å into the amorphous Al₂O₃ from interface 2", "bonds_angstrom": {"Al160": 1.697, "Al166": 1.712}, "bond_angles_degrees": [145], "iao_charge": -0.95, "O 1s shift, eV": {"HSE06": -0.99, "r²SCAN": -0.97, "PBEsol": -0.98}, "parts_of_PBEsol's_shift_eV": {"initial_state": -0.81, "final_state": -0.17}}], "with_the_defect": [{"charge": "+4", "net_spin_moment_mu_B": 1, "hirshfeld_spins_in_dft's_HSE06": {"O135": 0.2, "N271": 0.65}, "place": "0.4 Å into the amorphous Al₂O₃ from interface 2", "new_bonds_angstrom": {"In21–O72": 2.33, "In25–O204": 2.45, "In37–O218": 2.4, "In39–O117": 2.18, "Zn46–O77": 2.04, "Zn46–O128": 1.92, "Zn46–O131": 2.15, "O65–Al181": 1.82, "O73–N271": 1.48, "O86–Al185": 1.86, "O118–Al160": 1.81, "O135–N271": 1.31, "O136–Al181": 2.13, "Al162–O239": 1.97, "Al166–O236": 2.12, "Al170–O222": 1.99, "Al177–O197": 1.91, "Al177–O207": 2.1, "Al187–O249": 1.86}, "broken_bonds_angstrom": {"Ga5–O135": 3.27, "Ga17–O131": 3.02, "In22–O65": 3.29, "In25–O117": 2.56, "In27–O118": 3.15, "In37–O100": 2.82, "In39–O72": 3.22, "Zn46–O65": 2.87, "Zn46–O92": 2.56, "Zn46–O136": 3.61, "Zn50–O243": 2.67, "O89–Al143": 2.66, "O97–Al187": 2.76, "Al150–O236": 2.92, "Al165–O222": 2.78, "Al168–O250": 2.49}, "atoms_with_a_hole": [{"atom": "N271", "which": "added", "place": "0.4 Å into the amorphous Al₂O₃ from interface 2", "bonds_angstrom": {"O135": 1.308, "O73": 1.483}, "bond_angles_degrees": [108], "iao_charge": 0.14}, {"atom": "Al160", "which": "2.7 Å from the defect's centre", "place": "1.7 Å into the amorphous Al₂O₃ from interface 2", "bonds_angstrom": {"O89": 1.762, "O244": 1.79, "O118": 1.815, "O73": 1.827}, "iao_charge": 1.39, "Al 2p shift, eV": {"HSE06": 2.14, "r²SCAN": 2.04, "PBEsol": 1.97}, "parts_of_PBEsol's_shift_eV": {"initial_state": 2.08, "final_state": -0.11}, "change_eV": {"HSE06": 2.26, "r²SCAN": 2.19, "PBEsol": 2.08}, "parts_of_PBEsol's_change_eV": {"initial_state": 2.17, "final_state": -0.09}}, {"atom": "O73", "which": "bonded to the added N", "place": "1.3 Å into the amorphous Al₂O₃ from interface 2", "bonds_angstrom": {"N271": 1.483, "Al160": 1.827, "Al166": 1.959}, "bond_angles_degrees": [107, 107, 142], "iao_charge": -0.54, "O 1s shift, eV": {"HSE06": 2.97}, "change_eV": {"HSE06": 3.96}}], "near_atoms_angstrom": {"N271": [0.0, 0.0, 0.0], "O135": [-0.62, 0.54, 1.02], "O73": [-1.01, -0.62, -0.89], "O208": [-1.15, 2.1, -0.8], "Al160": [-0.45, -2.32, -1.24], "O89": [0.4, -2.64, 0.27], "Al181": [-0.5, 2.58, 0.78], "Al166": [-2.05, 0.85, -1.66], "O114": [1.25, 2.74], "In32": [-2.86, -0.03, 1.36], "Ga5": [-0.79, -2.65, 1.74], "O236": [-0.53, 1.06, -3.13], "In28": [2.9, 1.55, 1.29], "O257": [-2.53, -2.15, 1.41], "O209": [-3.5, 0.69, -0.56], "Al158": [1.9, -2.94], "O267": [2.57, 1.5, -2.17]}, "PBEsol's initial-state changes of the near atoms' lines, with no hole, eV": {"O135 1s": 3.3, "O73 1s": 4.2, "O208 1s": 0.19, "Al160 2p": 2.17, "O89 1s": 0.75, "Al181 2p": 1.8, "Al166 2p": 1.81, "O114 1s": 0.65, "In32 3d": 0.95, "Ga5 2p": 1.05, "O236 1s": 1.22, "In28 3d": 0.82, "O257 1s": 1.33, "O209 1s": 0.68, "Al158 2p": 1.02, "O267 1s": 0.71}}, {"charge": "0", "net_spin_moment_mu_B": 1, "hirshfeld_spins_in_dft's_HSE06": {"N271": 0.75}, "Fermi levels at which our DFT code's HSE06 has it lowest of the charges that stayed at the defect, in eV over the valence edge of amorphous InGaZnO₄ where that layer comes nearest, in a gap of 2.62 eV": [1.52, 2.17], "place": "1.4 Å into the amorphous Al₂O₃ from interface 2", "new_bonds_angstrom": {"Al160–N271": 1.86, "Al177–N271": 1.85, "Al181–N271": 1.85}, "atoms_with_a_hole": [{"atom": "N271", "which": "added", "place": "1.4 Å into the amorphous Al₂O₃ from interface 2", "bonds_angstrom": {"Al177": 1.851, "Al181": 1.855, "Al160": 1.858}, "bond_angles_degrees": [106, 126, 128], "iao_charge": -0.77}, {"atom": "Al160", "which": "bonded to the added N", "place": "2.0 Å into the amorphous Al₂O₃ from interface 2", "bonds_angstrom": {"O73": 1.7, "O244": 1.782, "O89": 1.81, "N271": 1.858}, "iao_charge": 1.29, "Al 2p shift, eV": {"HSE06": -0.5}, "change_eV": {"HSE06": -0.38}}, {"atom": "O73", "which": "2.8 Å from the defect's centre", "place": "2.1 Å into the amorphous Al₂O₃ from interface 2", "bonds_angstrom": {"Al160": 1.7, "Al166": 1.713}, "bond_angles_degrees": [143], "iao_charge": -0.94, "O 1s shift, eV": {"HSE06": -1.07}, "change_eV": {"HSE06": -0.08}}], "near_atoms_angstrom": {"N271": [0.0, 0.0, 0.0], "Al177": [1.76, 0.31, -0.47], "Al181": [-1.06, 1.11, 1.04], "Al160": [-1.08, -1.42, -0.53], "O267": [1.47, 1.93, -1.23], "O73": [-2.62, -0.71, -0.67], "O222": [2.26, -1.23, -1.1], "O135": [-1.94, 0.04, 2.09], "O89": [-0.94, -2.54, 0.89], "O114": [-0.05, 2.35, 1.71], "O214": [2.69, 0.52, 1.03], "O208": [-2.24, 1.99, 0.05], "O244": [-0.43, -2.32, -1.92], "Al158": [0.0, 2.47, -2.07], "O93": [1.36, -1.79, 2.48], "O236": [-1.38, 1.62, -2.74], "Al166": [-3.46, 0.78, -0.58]}, "PBEsol's initial-state changes of the near atoms' lines, with no hole, eV": {"Al177 2p": -0.32, "Al181 2p": -0.35, "Al160 2p": -0.33, "O267 1s": -0.02, "O73 1s": 0.06, "O222 1s": -0.11, "O135 1s": 0.03, "O89 1s": 0.03, "O114 1s": -0.08, "O214 1s": -0.04, "O208 1s": 0.0, "O244 1s": -0.08, "Al158 2p": -0.03, "O93 1s": 0.13, "O236 1s": 0.02, "Al166 2p": 0.03}}, {"charge": "−1", "net_spin_moment_mu_B": 0, "Fermi levels at which our DFT code's HSE06 has it lowest of the charges that stayed at the defect, in eV over the valence edge of amorphous InGaZnO₄ where that layer comes nearest, in a gap of 2.62 eV": [2.18, 2.62], "place": "1.8 Å into the amorphous Al₂O₃ from interface 2", "new_bonds_angstrom": {"Al160–N271": 1.83, "Al177–N271": 1.8, "Al181–N271": 1.8}, "atoms_with_a_hole": [{"atom": "N271", "which": "added", "place": "1.8 Å into the amorphous Al₂O₃ from interface 2", "bonds_angstrom": {"Al177": 1.801, "Al181": 1.802, "Al160": 1.825}, "bond_angles_degrees": [102, 120, 123], "iao_charge": -1.15, "N 1s binding energy on a scale that puts the mean O 1s line of the amorphous Al₂O₃ at 531 eV, eV": {"HSE06": 395.53, "r²SCAN": 395.42, "PBEsol": 395.6}}, {"atom": "Al160", "which": "bonded to the added N", "place": "2.0 Å into the amorphous Al₂O₃ from interface 2", "bonds_angstrom": {"O73": 1.721, "O244": 1.808, "N271": 1.825, "O89": 1.874}, "iao_charge": 1.26, "Al 2p shift, eV": {"HSE06": -1.22, "r²SCAN": -1.23, "PBEsol": -1.13}, "parts_of_PBEsol's_shift_eV": {"initial_state": -0.96, "final_state": -0.17}, "change_eV": {"HSE06": -1.1, "r²SCAN": -1.08, "PBEsol": -1.01}, "parts_of_PBEsol's_change_eV": {"initial_state": -0.86, "final_state": -0.15}}, {"atom": "O73", "which": "2.8 Å from the defect's centre", "place": "2.1 Å into the amorphous Al₂O₃ from interface 2", "bonds_angstrom": {"Al166": 1.715, "Al160": 1.721}, "bond_angles_degrees": [133], "iao_charge": -0.95, "O 1s shift, eV": {"HSE06": -1.65, "r²SCAN": -1.62, "PBEsol": -1.58}, "parts_of_PBEsol's_shift_eV": {"initial_state": -1.32, "final_state": -0.26}, "change_eV": {"HSE06": -0.66, "r²SCAN": -0.65, "PBEsol": -0.61}, "parts_of_PBEsol's_change_eV": {"initial_state": -0.5, "final_state": -0.11}}], "near_atoms_angstrom": {"N271": [0.0, 0.0, 0.0], "Al177": [1.8, 0.02, -0.07], "Al181": [-0.93, 0.81, 1.31], "Al160": [-0.91, -1.57, -0.18], "Al158": [0.08, 1.85, -1.48], "O267": [1.74, 1.68, -0.8], "O73": [-2.57, -1.11, -0.23], "O208": [-2.27, 1.67, 0.5], "O222": [2.36, -1.55, -0.66], "O114": [0.05, 2.04, 2.1], "O236": [-1.37, 1.27, -2.36], "O135": [-1.78, -0.23, 2.44], "O244": [-0.33, -2.65], "O89": [-0.74, -2.73, 1.28], "O214": [2.8, 0.21, 1.42], "Al166": [-3.38, 0.4, -0.18], "O249": [-0.54, 3.51, -0.77]}, "PBEsol's initial-state changes of the near atoms' lines, with no hole, eV": {"Al177 2p": -0.98, "Al181 2p": -1.0, "Al160 2p": -0.86, "Al158 2p": -0.29, "O267 1s": -1.06, "O73 1s": -0.5, "O208 1s": -0.61, "O222 1s": -0.38, "O114 1s": -0.41, "O236 1s": -0.58, "O135 1s": -0.36, "O244 1s": -0.45, "O89 1s": -0.39, "O214 1s": -0.29, "Al166 2p": -0.39, "O249 1s": -0.64}}], "agreement_of_the_functionals_on_the_changes": {"margin": 0.1, "all methods": {"on_each_atom's_sign": {"agree": 3, "disagree": 0}, "on_each_pair's_order": {"agree": 3, "disagree": 0}}, "r²SCAN against HSE06": {"on_each_atom's_sign": {"agree": 3, "disagree": 0}, "on_each_pair's_order": {"agree": 3, "disagree": 0}, "mean_difference": -0.0133, "mean_absolute_difference_as_percent_of_the_mean_size": 2.5, "mean_absolute_difference_in_changes_between_atoms_as_percent_of_their_mean_size": 2.7}, "PBEsol against HSE06": {"on_each_atom's_sign": {"agree": 3, "disagree": 0}, "on_each_pair's_order": {"agree": 3, "disagree": 0}, "mean_difference": -0.0133, "mean_absolute_difference_as_percent_of_the_mean_size": 8.0, "mean_absolute_difference_in_changes_between_atoms_as_percent_of_their_mean_size": 8.0}}, "median minutes for one hole on 32 CPUs, with each functional starting from the last one's orbitals": {"PBEsol": 7.6, "r²SCAN": 5.7, "HSE06": 59.1}, "run_times": ["single points of the ground state in VASP, in PBEsol, then r²SCAN, then HSE06, 4 runs (270 atoms): 6,063 to 9,599 s each on 32 vCPUs (AMD EPYC, Intel Xeon).", "single points with a core hole in VASP, in PBEsol, then r²SCAN, then HSE06, 18 runs (270 atoms): 3,153 to 14,860 s each on 32 vCPUs (AMD EPYC, Intel Xeon).", "single points with a core hole in VASP, in PBEsol, then r²SCAN, 2 runs (270 atoms): 2,872 to 4,177 s each on 32 vCPUs (AMD EPYC)."]}